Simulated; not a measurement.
{"formula": "Sc2Mg2Ag2AuTl", "space_group": "P-4m2", "property": "orbital make-up of the electronic states", "method": {"name": "r²SCAN, with Löwdin's projections of the states", "program": "our DFT code", "known_error": "In our tests on 61 crystals, our DFT code and VASP agreed within 0.05 eV on a centre and 1 point on a share nine times in ten, but another choice of orbitals often changes a share by 10 to 60% of itself, and typically moves a centre by 0.1 eV, or by 0.3 for an early metal's d and 0.7 for a metal's p."}, "notes": ["Our DFT code projects the states on free atoms' orbitals, made orthogonal by Löwdin's method, and our own script averages over energy, so counts and shares are approximate.", "A shell's centre is the mean energy of the middle 80% of its filled states, over all its element's atoms, and its marks are the means around their 10% and 90% points. Its count includes its share of the bonds, so a formally empty shell has one too.", "Energies are from the Fermi level, and states are counted down to −12 eV, or −17 for Sc 3d, Tl 6s and Tl 6p. A shell may have gaps between its marks, so its centre is a mean and needn't be a level. Weight in a distant band can pull a mark far out, and the centre too.", "Densities of states are of both spins, and are converged to about 5%, except beside narrow peaks and in dips. Those at the Fermi level are averaged over about 0.1 eV, so beside a steep edge they take in its tail.", "The rest of the states lies in shells that aren't named, such as most elements' outer s, or in no orbital, as between the atoms. Most metals' empty p shells aren't projected on, so their neighbours' counts and shares take in part of that weight.", "The d shell of Sc is wide enough to take in part of the neighbours' states, so its weight in the filled states and at the Fermi level can be too high.", "These states are calculated without spin–orbit coupling, which would split Au 5d and Tl 6p."], "values": {"filled_shells": {"Sc 3d": {"electrons_per_atom": 2.0, "centre_eV": -1.84, "lower_mark_eV": -5.6, "upper_mark_eV": -0.2}, "Ag 4d": {"electrons_per_atom": 9.8, "centre_eV": -5.24, "lower_mark_eV": -5.8, "upper_mark_eV": -4.5}, "Au 5d": {"electrons_per_atom": 9.7, "centre_eV": -5.01, "lower_mark_eV": -5.7, "upper_mark_eV": -4.2}, "Tl 6s": {"electrons_per_atom": 1.6, "centre_eV": -7.24, "lower_mark_eV": -8.6, "upper_mark_eV": -3.1}, "Tl 6p": {"electrons_per_atom": 3.2, "centre_eV": -2.43, "lower_mark_eV": -5.4, "upper_mark_eV": -0.5}}, "states_at_the_fermi_level_per_eV_per_atom": 0.48, "mean_states_per_eV_per_atom_in_ranges_from_the_fermi_level": {"−1.5 to 0 eV": 0.48, "−0.3 to 0 eV": 0.5, "0 to 0.3 eV": 0.41, "0 to 1.5 eV": 0.44}, "shares_at_the_fermi_level_percent": {"Sc 3d": 56, "Tl 6p": 10, "Ag 4d": 3, "Au 5d": 2, "the rest": 29}, "states_at_the_fermi_level_per_eV_per_atom_of_its_element": {"Sc 3d": 1.07, "Ag 4d": 0.06, "Au 5d": 0.078, "Tl 6s": 0.016, "Tl 6p": 0.38}}, "structure": {"cell": {"a": 4.779, "c": 6.844}, "sites": [["Sc", "2g", 0, 0.5, 0.2367], ["Mg", "2g", 0, 0.5, 0.7629], ["Ag", "1a", 0, 0, 0], ["Ag", "1c", 0.5, 0.5, 0.5], ["Au", "1b", 0.5, 0.5, 0], ["Tl", "1d", 0, 0, 0.5]], "relaxed_in": "r²SCAN", "starting_structure": "a calculated one from the Open Quantum Materials Database"}, "ground_state": {"method": "r²SCAN", "program": "our DFT code", "energy_above_hull_meV_per_atom": 2, "magnetic_order": "none"}, "notes_on_the_results": {"notes": ["Within 1.5 eV of the Fermi level the density of states, per eV and atom and averaged over about 0.1 eV, is highest (1.21) at the upper end of that range. Within 1.5 eV of the Fermi level it is lowest (0.30) at +0.40 eV."]}, "run_times": {"this_property": ["Our DFT code, r²SCAN single point with density of states (8 atoms, 320 k-points, 1,960-point k-mesh for the density of states): 42 s on 16 vCPUs (Intel Xeon)."]}}